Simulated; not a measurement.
{"material": "amorphous SiO₂/largely crystalline HfO₂ with an oxide layer of 50% Ge and 50% Tl", "family": "dipole layers between amorphous silica and largely crystalline hafnia", "design": {"dopant": "Tl", "codopant": "Ge", "share": 50}, "added_cations_1e14_per_cm2": {"Ge": 3.63, "Tl": 3.63}, "method": "Learned potentials made this structure. NEP89 quenched the two films, and PET-MAD relaxed them, and then, with every mass set to 25 u, melted the middle of the stack at 5000 K, held it at 3200 K for 4.5 ps, cooled it to 1400 K in 9 ps and then to 100 K, and relaxed it. r²SCAN at 500 eV (PAW, Γ point, dipole correction) then relaxed it for up to 12 steps, towards 0.12 eV/Å. Atoms tagged 0 stayed where the potentials put them, and those tagged 2 moved as one body. The undoped stacks' and crystalline oxides' values were calculated beforehand in the DFT code, with the same PAW files. A threshold shift is the vacuum step of a blank, which is the same stack with a layer of HfO₂, less this stack's.", "check_against_measurements": "This method missed its check: for six elements, differences between mean shifts were 0.32 V off, where 0.25 was allowed and predicting no change gives 0.44. That supports a large change's direction, and not its size. The other quantities are unchecked. No measured shift was compared for Ge. No measured shift was compared for Tl.", "limits": "There is no silicon channel, gate metal or fixed charge, and the layer was put at the interface by hand. The potentials have no explicit long-range electrostatics. PET-MAD's energies favour large dipoles more than r²SCAN's do, so it probably exaggerates differences between layers. The slab's free faces can set its gap. The melt's height is fixed by an assumed volume for each oxide, which the added thickness mostly repeats.", "note": "This is one small glass. Its step scatters from glass to glass by 0.6 to 1.2 V, depending on the layer, so only the mean of many is a prediction. A state's shares are as the DFT code divides it among the atoms, and another division would give other shares.", "zero_of_the_shifts": "The blank only adds HfO₂ to HfO₂, which should shift nothing, yet its vacuum step lies 0.26 ± 0.05 V from that of the stack with no layer, for an unknown cause. So the zero of these shifts is unsure by about that much, and those from the blank were mostly more negative than the measured ones.", "threshold_shift_of_all_cells_V": {"mean": -0.809, "standard_error": 0.084, "cells": 128, "mean_from_the_stack_with_no_layer": -0.544}, "r2SCAN": {"vacuum_step_hafnia_less_silica_eV": 0.676, "slab_gap_eV": 3.073, "highest_filled_state_shares": {"O": 0.95, "Si": 0.0, "Hf": 0.05, "Tl": 0.0, "Ge": 0.0}, "lowest_empty_state_shares": {"O": 0.44, "Si": 0.11, "Hf": 0.01, "Tl": 0.43, "Ge": 0.01}, "threshold_shift_V": -2.293, "largest_force_left_eV_per_angstrom": 0.107, "dopants": {"Ge": {"effective_coordination_number": 3.96, "oxygen_bond_angstrom": 1.75, "share_of_its_oxygens_on_Si": 0.47, "share_of_its_oxygens_on_Hf": 0.47}, "Tl": {"effective_coordination_number": 4.37, "oxygen_bond_angstrom": 2.708, "share_of_its_oxygens_on_Si": 0.5, "share_of_its_oxygens_on_Hf": 0.64}}, "Si_O_Si_bridges": 42, "oxygens_on_one_Si": 12, "O_O_bonds": 0}, "structure_from_the_learned_potentials": {"cell_angstrom": [10.5, 10.5, 29.0], "elements": "O O O O Si O Si O O O O O Si O O Si Si Si O Si Si O O O Si O Si O O Si O O O Si O O O O O Si Si O O Si O O O O O Si Si O O O O O O Si Si O Si O O O Si Si O O Si O O Si O O Hf Hf O O O O O O O O O Hf Hf O Hf O Hf Hf Hf Hf O O Hf O Hf O O O O O O O O Hf Hf O Hf Hf Hf O O O Hf O O O O O O Hf O Hf O O O O O O Hf Hf O O O Hf O O O O Hf Hf O Tl O Ge O Ge O O O O O Ge Tl Ge Tl Tl O O", "tags": "101100001101111010111001000011101101111100010001011101000000111001010010112112121122211212111222212212111212222211222221211211111212212111122212111111111111111111", "positions_angstrom": [[2.902, 7.885, 10.4], [8.443, 6.073, 7.793], [7.952, 4.49, 10.112], [4.865, 9.409, 11.2], [9.724, 2.888, 8.275], [2.887, 0.908, 7.979], [4.263, 3.494, 6.947], [10.034, 6.24, 5.784], [0.652, 9.692, 10.047], [0.351, 1.023, 12.164], [4.219, 4.968, 6.28], [7.038, 6.759, 10.109], [3.42, 1.787, 9.227], [4.472, 5.816, 10.608], [1.875, 5.544, 9.924], [7.697, 0.242, 5.804], [10.121, 1.129, 13.668], [8.454, 5.959, 6.16], [6.371, 0.934, 11.946], [6.365, 4.168, 13.966], [4.561, 7.054, 16.698], [3.634, 6.554, 8.142], [2.22, 6.694, 5.978], [8.573, 0.649, 13.412], [1.938, 1.7, 6.893], [7.77, 4.581, 5.57], [6.352, 8.117, 6.064], [4.83, 7.526, 5.92], [8.736, 6.951, 13.296], [5.712, 0.17, 10.705], [8.32, 2.755, 12.026], [3.028, 2.708, 6.191], [8.907, 8.748, 8.927], [8.303, 5.97, 9.435], [8.655, 2.882, 7.087], [9.254, 2.181, 9.666], [4.58, 6.807, 15.109], [4.808, 4.15, 14.461], [2.115, 1.653, 10.262], [7.466, 1.678, 12.856], [7.491, 9.409, 8.448], [9.236, 10.458, 5.361], [0.541, 7.594, 7.878], [1.299, 0.389, 11.002], [6.641, 9.567, 5.332], [3.904, 3.24, 8.539], [10.012, 4.357, 8.909], [6.813, 10.052, 9.739], [6.643, 8.289, 7.647], [3.265, 6.451, 9.722], [8.999, 3.4, 10.767], [2.456, 10.113, 11.823], [7.672, 0.173, 7.439], [0.277, 0.019, 14.671], [0.144, 10.117, 7.646], [0.609, 8.67, 5.477], [5.844, 3.1, 6.776], [0.024, 8.908, 8.726], [0.727, 7.261, 6.278], [7.322, 1.73, 5.252], [0.306, 5.203, 10.067], [6.241, 4.64, 12.378], [7.334, 4.993, 14.909], [1.306, 0.767, 5.721], [0.179, 10.134, 6.015], [3.422, 8.846, 11.604], [0.671, 2.4, 7.694], [10.414, 4.157, 11.272], [3.73, 6.478, 6.544], [7.495, 7.1, 5.518], [4.726, 1.219, 9.955], [7.357, 3.101, 6.159], [10.016, 8.118, 15.547], [5.52, 6.146, 17.614], [7.316, 6.953, 23.32], [3.587, 4.964, 18.481], [10.385, 5.368, 15.225], [8.464, 1.703, 23.747], [4.916, 1.592, 20.082], [8.79, 3.454, 21.934], [0.016, 1.648, 19.968], [5.625, 0.392, 17.826], [3.214, 5.199, 23.745], [0.816, 3.45, 21.742], [0.777, 8.702, 23.7], [0.734, 3.751, 15.681], [0.7, 3.548, 19.46], [8.465, 8.701, 23.748], [6.336, 3.596, 19.674], [6.064, 3.455, 21.735], [7.46, 6.914, 18.351], [3.998, 1.729, 18.264], [3.508, 8.826, 18.686], [7.316, 3.453, 23.321], [3.22, 8.706, 23.744], [6.023, 8.704, 23.689], [4.656, 8.705, 22.214], [8.321, 10.47, 16.195], [9.907, 8.703, 22.225], [3.219, 1.703, 23.744], [5.824, 9.352, 14.652], [3.535, 3.453, 21.927], [4.702, 8.668, 16.96], [2.262, 3.012, 14.386], [1.767, 5.447, 19.197], [3.54, 6.954, 21.934], [0.196, 10.158, 17.559], [4.655, 1.705, 22.214], [7.319, 10.452, 23.321], [0.775, 1.704, 23.702], [9.907, 1.704, 22.226], [2.069, 3.452, 23.324], [0.671, 10.264, 19.485], [7.182, 8.96, 18.633], [8.788, 6.956, 21.929], [6.019, 5.204, 23.692], [2.069, 6.953, 23.325], [6.066, 6.952, 21.733], [0.818, 6.956, 21.741], [4.718, 4.989, 20.107], [3.539, 10.456, 21.928], [5.112, 3.444, 18.046], [2.756, 4.396, 16.512], [2.074, 10.452, 23.326], [10.154, 2.529, 14.452], [6.459, 0.123, 19.684], [3.952, 1.799, 16.192], [7.442, 1.835, 19.511], [2.682, 0.16, 18.63], [0.771, 5.207, 23.693], [9.402, 6.864, 18.177], [8.461, 5.206, 23.744], [4.653, 5.202, 22.216], [0.316, 6.881, 19.578], [6.023, 1.706, 23.688], [0.134, 3.356, 17.528], [10.022, 5.084, 20.164], [6.629, 9.503, 16.572], [4.829, 8.982, 20.053], [8.792, 10.453, 21.935], [0.818, 10.452, 21.745], [6.067, 10.452, 21.735], [8.754, 6.516, 15.102], [9.903, 5.206, 22.22], [7.442, 5.085, 19.166], [8.085, 2.615, 16.905], [1.79, 8.371, 19.472], [5.111, 7.969, 13.902], [9.768, 6.466, 10.094], [9.919, 9.738, 16.072], [3.551, 8.158, 13.06], [9.94, 8.786, 20.122], [6.09, 7.35, 12.62], [3.191, 6.917, 17.594], [6.737, 2.56, 13.99], [3.642, 3.326, 15.434], [2.974, 3.71, 12.163], [6.049, 6.099, 11.426], [2.886, 10.328, 14.997], [0.238, 7.854, 12.878], [7.354, 7.585, 16.386], [2.636, 3.065, 18.955]]}, "structure_after_r2SCAN": {"cell_angstrom": [10.5, 10.5, 29.0], "elements": "O O O O Si O Si O O O O O Si O O Si Si Si O Si Si O O O Si O Si O O Si O O O Si O O O O O Si Si O O Si O O O O O Si Si O O O O O O Si Si O Si O O O Si Si O O Si O O Si O O Hf Hf O O O O O O O O O Hf Hf O Hf O Hf Hf Hf Hf O O Hf O Hf O O O O O O O O Hf Hf O Hf Hf Hf O O O Hf O O O O O O Hf O Hf O O O O O O Hf Hf O O O Hf O O O O Hf Hf O Tl O Ge O Ge O O O O O Ge Tl Ge Tl Tl O O", "tags": "101100001101111010111001000011101101111100010001011101000000111001010010112112121122211212111222212212111212222211222221211211111212212111122212111111111111111111", "positions_angstrom": [[2.79, 7.822, 10.327], [8.443, 6.073, 7.793], [7.923, 4.391, 10.094], [4.812, 9.243, 11.083], [9.724, 2.888, 8.275], [2.887, 0.908, 7.979], [4.263, 3.494, 6.947], [10.034, 6.24, 5.784], [0.67, 9.662, 10.028], [0.312, 0.899, 12.134], [4.219, 4.968, 6.28], [6.949, 6.61, 10.085], [3.409, 1.779, 9.234], [4.394, 5.727, 10.578], [1.817, 5.484, 9.882], [7.697, 0.242, 5.804], [10.017, 0.861, 13.596], [8.454, 5.959, 6.16], [6.23, 0.788, 11.944], [6.167, 3.844, 13.904], [4.374, 6.468, 16.538], [3.634, 6.554, 8.142], [2.22, 6.694, 5.978], [8.497, 0.367, 13.221], [1.938, 1.7, 6.893], [7.77, 4.581, 5.57], [6.352, 8.117, 6.064], [4.83, 7.526, 5.92], [8.657, 6.381, 13.094], [5.634, 0.05, 10.672], [8.232, 2.584, 11.97], [3.028, 2.708, 6.191], [8.907, 8.752, 8.918], [8.259, 5.891, 9.436], [8.655, 2.882, 7.087], [9.269, 2.144, 9.641], [4.342, 6.362, 14.915], [4.61, 3.636, 14.366], [2.115, 1.626, 10.28], [7.406, 1.465, 12.79], [7.491, 9.409, 8.448], [9.236, 10.458, 5.361], [0.541, 7.594, 7.878], [1.315, 0.334, 11.004], [6.641, 9.567, 5.332], [3.904, 3.24, 8.539], [10.012, 4.357, 8.909], [6.808, 10.023, 9.738], [6.643, 8.289, 7.647], [3.209, 6.386, 9.702], [8.953, 3.304, 10.786], [2.471, 10.044, 11.804], [7.672, 0.173, 7.439], [0.111, -0.272, 14.6], [0.144, 10.117, 7.646], [0.609, 8.67, 5.477], [5.844, 3.1, 6.776], [0.024, 8.908, 8.726], [0.727, 7.261, 6.278], [7.322, 1.73, 5.252], [0.255, 5.167, 10.098], [6.025, 4.379, 12.326], [7.093, 4.708, 14.844], [1.306, 0.767, 5.721], [0.179, 10.134, 6.015], [3.364, 8.734, 11.54], [0.671, 2.4, 7.694], [10.351, 4.095, 11.282], [3.73, 6.478, 6.544], [7.495, 7.1, 5.518], [4.701, 1.134, 9.908], [7.357, 3.101, 6.159], [9.788, 7.788, 15.275], [5.353, 5.516, 17.373], [7.079, 6.317, 23.185], [3.384, 4.365, 18.351], [10.254, 4.983, 15.22], [8.227, 1.067, 23.613], [4.684, 0.976, 19.955], [8.553, 2.819, 21.8], [-0.189, 1.026, 19.828], [5.405, -0.192, 17.727], [2.976, 4.564, 23.611], [0.579, 2.814, 21.607], [0.54, 8.067, 23.566], [0.586, 3.343, 15.635], [0.498, 2.93, 19.368], [8.228, 8.065, 23.613], [6.122, 3.003, 19.555], [5.828, 2.819, 21.601], [7.26, 6.326, 18.177], [3.782, 1.127, 18.152], [3.294, 8.218, 18.548], [7.079, 2.817, 23.187], [2.982, 8.071, 23.61], [5.786, 8.069, 23.554], [4.418, 8.069, 22.08], [8.095, 10.054, 16.067], [9.67, 8.068, 22.091], [2.982, 1.068, 23.609], [5.586, 9.011, 14.624], [3.298, 2.817, 21.792], [4.575, 8.053, 16.879], [2.054, 2.521, 14.243], [1.561, 4.84, 19.057], [3.303, 6.318, 21.8], [-0.003, 9.632, 17.426], [4.418, 1.069, 22.08], [7.082, 9.816, 23.186], [0.538, 1.069, 23.568], [9.67, 1.068, 22.092], [1.832, 2.816, 23.19], [0.467, 9.639, 19.371], [6.984, 8.368, 18.535], [8.551, 6.32, 21.795], [5.782, 4.568, 23.557], [1.832, 6.317, 23.191], [5.829, 6.316, 21.599], [0.581, 6.32, 21.606], [4.501, 4.383, 19.968], [3.302, 9.82, 21.793], [4.902, 2.832, 17.92], [2.602, 3.823, 16.378], [1.837, 9.817, 23.192], [9.927, 2.237, 14.394], [6.252, -0.471, 19.587], [3.719, 1.191, 16.043], [7.22, 1.237, 19.386], [2.47, -0.448, 18.492], [0.534, 4.572, 23.558], [9.192, 6.251, 17.994], [8.224, 4.57, 23.61], [4.416, 4.567, 22.082], [0.1, 6.254, 19.439], [5.786, 1.07, 23.554], [-0.074, 2.811, 17.409], [9.801, 4.458, 20.015], [6.453, 8.999, 16.504], [4.593, 8.348, 19.918], [8.555, 9.817, 21.801], [0.58, 9.816, 21.611], [5.83, 9.817, 21.6], [8.623, 6.098, 14.948], [9.666, 4.571, 22.086], [7.204, 4.502, 19.021], [7.901, 2.205, 16.818], [1.576, 7.74, 19.307], [4.931, 7.63, 13.846], [9.701, 6.417, 10.114], [9.696, 9.368, 15.928], [3.434, 7.936, 12.933], [9.73, 8.161, 19.973], [6.012, 7.127, 12.598], [3.007, 6.311, 17.432], [6.698, 2.29, 13.962], [3.448, 2.722, 15.292], [2.74, 3.755, 12.272], [5.986, 5.882, 11.404], [2.571, 9.616, 15.218], [0.003, 7.653, 12.766], [7.201, 7.113, 16.23], [2.421, 2.466, 18.804]]}, "run_times": ["melt and quench of 2 cells with the learned potential PET-MAD, 64 runs (162 atoms): 2,270 to 5,699 s each on 4 vCPUs (AMD EPYC, Intel Xeon).", "r²SCAN relaxation, 128 runs (162 atoms): 89 to 699 s each on 16 vCPUs (AMD EPYC, Intel Xeon).", "HSE06 single point, 4 runs (162 atoms): 408 to 1,136 s each on 16 vCPUs (AMD EPYC, Intel Xeon)."]}